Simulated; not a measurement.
{"material": "amorphous Ge₅₀Si₁₁S₃₉", "nominal_atomic_percent": {"Ge": 50.0, "S": 39.0, "Si": 11.0}, "how_its_cells_were_made": "A learned potential (a NEP) cooled 6 melts of about 100 atoms (starting temperature 1200 K) at 0.7 K/ps, under 0.3 GPa, and another, PET-MAD, annealed them. VASP, in r²SCAN+rVV10 without spin, then relaxed each glass's atoms and volume at 0 K. The melts were cooled under a load, which was chosen to bring six trial glasses near their measured densities. So fast a quench leaves more disorder than a real glass has, and the composition may really crystallise or unmix.", "cell": "Number 6 of 6. One cell's values scatter about the glass's.", "atoms_in_the_cell": {"Ge": 50, "S": 39, "Si": 11}, "structure": {"method": "A learned potential's quench, last relaxed in r²SCAN+rVV10 by our DFT code.", "cubic_cell_side_angstrom": 13.297, "positions_angstrom": {"Ge": [[6.77, 7.05, 6.87], [3.89, 12.84, 10.9], [12.34, 9.09, 12.25], [4.83, 1.56, 9.87], [3.12, 4.61, 1.58], [1.16, 10.83, 6.25], [3.24, 0.86, 12.86], [4.14, 5.09, 12.56], [10.03, 9.87, 12.15], [11.25, 10.27, 8.62], [3.45, 2.06, 7.93], [7.42, 8.69, 8.77], [2.5, 4.93, 10.69], [0.27, 4.07, 4.88], [12.83, 2.87, 9.29], [0.17, 12.76, 11.54], [12.82, 8.72, 9.76], [9.12, 1.56, 5.41], [4.96, 9.69, 0.18], [12.29, 7.25, 0.64], [0.54, 10.82, 12.97], [2.37, 12.97, 5.22], [5.45, 10.21, 9.17], [6.67, 7.01, 10.48], [2.63, 4.39, 8.16], [9.84, 11.97, 0.23], [0.4, 1.78, 1.72], [4.81, 2.66, 12.08], [5.68, 11.2, 11.43], [4.57, 0.69, 6.02], [1.15, 1.2, 8.37], [9.56, 0.44, 11.88], [8.98, 8.05, 0.1], [5.51, 12.15, 7.53], [1.9, 0.05, 2.78], [12.43, 5.1, 12.65], [9.12, 6.2, 5.85], [0.23, 4.4, 7.48], [0.91, 1.5, 12.67], [11.28, 1.48, 2.42], [0.88, 11.25, 2.05], [4.89, 7.48, 12.11], [1.3, 10.26, 8.7], [7.84, 12.35, 10.66], [10.67, 1.7, 9.82], [1.73, 12.48, 9.7], [0.59, 3.54, 11.37], [9.05, 10.31, 9.83], [6.76, 0.45, 8.95], [7.81, 2.09, 7.49]], "S": [[3.62, 12.83, 1.34], [0.37, 6.91, 2.37], [13.07, 6.64, 8.02], [6.12, 5.07, 9.39], [10.73, 9.03, 6.74], [7.07, 1.73, 3.26], [11.16, 6.09, 10.9], [7.08, 8.68, 1.24], [2.42, 9.7, 2.78], [8.75, 9.67, 4.06], [3.42, 6.04, 6.76], [5.77, 11.03, 3.49], [9.09, 4.04, 4.7], [12.39, 10.17, 2.99], [2.59, 10.02, 12.21], [11.4, 12.61, 10.65], [0.82, 8.45, 5.48], [5.77, 4.17, 5.54], [6.76, 2.06, 13.09], [8.75, 3.44, 10.54], [10.58, 3.88, 0.04], [3.54, 6.05, 3.33], [7.95, 6.12, 12.37], [9.57, 5.5, 8.03], [7.54, 11.5, 6.58], [1.36, 6.94, 11.0], [8.0, 12.18, 1.49], [5.63, 8.56, 5.6], [12.48, 1.89, 5.01], [11.64, 12.73, 1.44], [4.08, 2.66, 2.16], [0.9, 3.99, 1.79], [2.46, 3.1, 5.02], [6.81, 4.79, 2.11], [10.27, 7.18, 1.67], [11.3, 6.31, 4.96], [10.08, 1.52, 7.56], [3.35, 9.02, 8.91], [12.46, 11.98, 6.29]], "Si": [[7.53, 10.41, 2.48], [6.14, 2.8, 1.66], [7.99, 4.24, 8.67], [9.66, 4.93, 11.75], [7.11, 3.76, 3.95], [0.62, 8.77, 3.33], [2.98, 8.32, 10.97], [12.21, 7.59, 6.34], [6.91, 10.15, 5.09], [3.73, 4.79, 5.04], [0.32, 0.5, 6.2]]}}, "density": {"method": "The volume that VASP's r²SCAN+rVV10 gave after the learned potential's quench.", "known_error": "It was about 4% under the measured density in 32 chalcogenide glasses and films.", "g_per_cm3": 3.67}, "thermal_conductivity": {"method": "Calculated by the harmonic theory of Allen and Feldman, in r²SCAN+rVV10 without spin, by our plane-wave PAW DFT code. That relaxed the cell's atoms again at its volume, to 0.003 eV/Å, and found its force constants by perturbation theory, at 300 eV and Γ. They were interpolated to 4×4×4 wavevectors, with the long-ranged forces of the Born charges. A mode's diffusivity sums its couplings to the others by the heat flux, and we gave that sum's delta function a Gaussian's standard deviation of 0.62 meV, which is four spacings of the lower half of the modes. The modes have Bose–Einstein statistics, and the structure is frozen at every temperature. Anharmonicity, the long free paths of sound waves, any electrons' heat and a film's interfaces are left out.", "known_error": "It usually reads low, and it failed its check on changes. For about 35 chalcogenide glasses and films at room temperature, it gave a median of about 0.75 of the measured value, and 0.6 to 1.15 for eight in ten. Most bulk selenides read about 0.7, as did Ge₂Sb₂Te₅, the best-measured film, while one laboratory's films and two Te-rich glasses mostly read high. It followed the changes among bulk Ge–Ga–Se glasses, but among like tellurides it did worse than assuming none. Other temperatures are unchecked, and many such glasses soften or crystallise below 600 K.", "at_300_k_w_per_m_k": 0.264, "along_x_y_and_z_at_300_k_w_per_m_k": [0.22, 0.272, 0.3], "by_temperature_w_per_m_k": {"100 K": 0.215, "150 K": 0.241, "200 K": 0.254, "250 K": 0.26, "300 K": 0.264, "400 K": 0.268, "500 K": 0.27, "600 K": 0.271}}, "dielectric_response": {"method": "Perturbation theory in r²SCAN+rVV10 by our DFT code, on one shifted k-point, with the ions' part from the harmonic modes at Γ. One soft mode can dominate that part in a cell.", "known_error": "These weren't checked against measurements, and defect levels in a quenched cell's gap can inflate them. In 99 chalcogenide cells the electronic constant was a median 6% above that of a method in VASP, and the static one 9%. In this cell, the program warned that the k-points may be too few for this response.", "electronic_dielectric_constant": 12.5, "static_dielectric_constant": 21.2, "mean_born_charges_e": {"Ge": 0.97, "S": -2.02, "Si": 2.76}}, "run_times": ["r²SCAN+rVV10 relaxation, perturbation theory with a field and Allen–Feldman sums in our DFT code (100 atoms): 761 s on 16 vCPUs (AMD EPYC)."]}